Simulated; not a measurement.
{"formula": "BaMnSn2F8", "space_group": "P-1", "property": "orbital make-up of the electronic states", "method": {"name": "r²SCAN+U+rVV10 (U = 1.7 eV on Mn), with Löwdin's projections of the states", "program": "our DFT code", "known_error": "In our tests on eleven compounds of Cr to Ni, VASP's U, which acts on other orbitals than our DFT code's, gave the d states 1 to 9 points more of the valence edge, in one made the lowest empty state another band's, and moved the d states' centre up by up to 0.4 eV and the anion's p down by up to 0.6 in the five where those were compared, while another choice of orbitals often changes a share by 10 to 60% of itself."}, "notes": ["Our DFT code projects the states on free atoms' orbitals, made orthogonal by Löwdin's method, and our own script averages over energy, so counts and shares are approximate.", "A shell's centre is the mean energy of the middle 80% of its filled states, over all its element's atoms, and its marks are the means around their 10% and 90% points. Its count includes its share of the bonds, so a formally empty shell has one too.", "What a shell has below the lowest energy that is counted, as in the 2s bands of N, O and F, is left out, so its count can be short.", "Energies are from the valence-band top, and states are counted down to −12 eV, or −17 for Ba 5p and Sn 5s. A shell may have gaps between its marks, so its centre is a mean and needn't be a level. Weight in a distant band can pull a mark far out, and the centre too.", "The U lowers the filled states of the shell that it acts on and raises the empty ones, so these figures depend on its size.", "The shares of the highest filled and the lowest empty state are means over any states that are degenerate with them. Those within 0.3 eV can differ, since a flatter band nearby can outweigh that state.", "The rest of the states lies in shells that aren't named, such as most elements' outer s, or in no orbital, as between the atoms. Most metals' empty p shells aren't projected on, so their neighbours' counts and shares take in part of that weight.", "The empty d shell of Ba is projected on for the shares, and not for the counts.", "The d shell of Ba is wide enough to take in part of the neighbours' states, so its weight in the filled states can be too high.", "These states are calculated without spin–orbit coupling, which would split Ba 5p and Sn 5p.", "The remaining notes are on the crystal's structure and ground state.", "In our tests on five chlorides and bromides, the gap in r²SCAN with a U was up to 1.5 eV too narrow. We have tested no fluoride, whose gap may be several eV too narrow.", "r²SCAN+U+rVV10 can choose the wrong magnetic order, or give one to a crystal that really has none."], "caution": "The crystal's structure or ground state is in some doubt; see the notes after the results.", "values": {"filled_shells": {"Ba 5p": {"electrons_per_atom": 5.9, "centre_eV": -11.45, "lower_mark_eV": -11.6, "upper_mark_eV": -10.3}, "Mn 3d": {"electrons_per_atom": 5.1, "centre_eV": -2.18, "lower_mark_eV": -5.1, "upper_mark_eV": -0.4}, "Sn 5s": {"electrons_per_atom": 1.7, "centre_eV": -3.76, "lower_mark_eV": -7.6, "upper_mark_eV": -0.5}, "Sn 5p": {"electrons_per_atom": 0.9, "centre_eV": -4.31, "lower_mark_eV": -6.0, "upper_mark_eV": -1.1}, "F 2p": {"electrons_per_atom": 5.7, "centre_eV": -4.36, "lower_mark_eV": -6.0, "upper_mark_eV": -2.8}}, "shares_within_0.3_eV_of_the_valence_band_top_percent": {"Mn 3d": 58, "F 2p": 33, "Sn 5s": 6, "Sn 5p": 1, "the rest": 2}, "shares_within_0.3_eV_of_the_conduction_band_bottom_percent": {"Sn 5p": 65, "F 2p": 11, "Ba 5d": 8, "Mn 3d": 1, "Sn 5s": 1, "the rest": 14}, "shares_of_the_highest_filled_state_percent": {"Mn 3d": 52, "F 2p": 33, "Sn 5s": 11, "Sn 5p": 2, "the rest": 2}, "shares_of_the_lowest_empty_state_percent": {"Sn 5p": 59, "Ba 5d": 12, "F 2p": 12, "Sn 5s": 1, "the rest": 17}}, "structure": {"cell": {"a": 4.481, "b": 5.955, "c": 7.242, "alpha": 91.13, "beta": 105.02, "gamma": 87.89}, "sites": [["Ba", "1a", 0, 0, 0], ["Mn", "1b", 0, 0, 0.5], ["Sn", "2i", 0.388, 0.4416, 0.7176], ["F", "2i", 0.0446, 0.7141, 0.2899], ["F", "2i", -0.0284, 0.7516, 0.6881], ["F", "2i", 0.4418, 0.0695, 0.6757], ["F", "2i", 0.5085, 0.7145, 0.0038]], "relaxed_in": "r²SCAN+U+rVV10 (U = 1.7 eV on Mn)", "starting_structure": "a calculated one from the Alexandria database"}, "ground_state": {"method": "r²SCAN+U+rVV10", "program": "our DFT code", "energy_above_hull_meV_per_atom": 76, "magnetic_order": "antiferromagnetic"}, "notes_on_the_results": {"notes": ["The highest energy at which Ba 5p holds most of the states is −11.32 eV, and the next band begins 3.30 eV above that.", "The remaining notes are on the crystal's structure and ground state.", "The crystal's relaxation moved far from the starting structure."]}, "run_times": {"this_property": ["Our DFT code, r²SCAN+U+rVV10 single point with density of states, 2 runs (24 atoms, 4×4×4 k-mesh, 576-point k-mesh for the density of states, spin-polarised): 2.0 to 2.1 min each on 16 vCPUs (AMD EPYC).", "Of these, the runs added for the analysis of the shells (methods run: r²SCAN+U+rVV10) used 31 vCPU-minutes.", "Of these, the runs added for the analysis of the band edges (methods run: r²SCAN+U+rVV10) used 33 vCPU-minutes.", "A calculation may also rest on runs that weren't added for it."]}}